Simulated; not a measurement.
{"material": "amorphous SiO₂/largely crystalline HfO₂ with an oxide layer of 50% Sc and 50% Zr", "family": "dipole layers between amorphous silica and largely crystalline hafnia", "design": {"dopant": "Sc", "codopant": "Zr", "share": 50}, "added_cations_1e14_per_cm2": {"Sc": 3.63, "Zr": 3.63}, "method": "Learned potentials made this structure. NEP89 quenched the two films, and PET-MAD relaxed them, and then, with every mass set to 25 u, melted the middle of the stack at 5000 K, held it at 3200 K for 4.5 ps, cooled it to 1400 K in 9 ps and then to 100 K, and relaxed it. r²SCAN at 500 eV (PAW, Γ point, dipole correction) then relaxed it for up to 12 steps, towards 0.12 eV/Å. Atoms tagged 0 stayed where the potentials put them, and those tagged 2 moved as one body. The undoped stacks' and crystalline oxides' values were calculated beforehand in the DFT code, with the same PAW files. A threshold shift is the vacuum step of a blank, which is the same stack with a layer of HfO₂, less this stack's.", "check_against_measurements": "This method missed its check: for six elements, differences between mean shifts were 0.32 V off, where 0.25 was allowed and predicting no change gives 0.44. That supports a large change's direction, and not its size. The other quantities are unchecked. Measured with Sc alone, in other stacks: −0.05 V for a whole film of its oxide, with fixed charge taken out (Adachi et al., ECS Transactions 11(4), 157, 2007). No measured shift was compared for Zr.", "limits": "There is no silicon channel, gate metal or fixed charge, and the layer was put at the interface by hand. The potentials have no explicit long-range electrostatics. PET-MAD's energies favour large dipoles more than r²SCAN's do, so it probably exaggerates differences between layers. The slab's free faces can set its gap. The melt's height is fixed by an assumed volume for each oxide, which the added thickness mostly repeats.", "note": "This is one small glass. Its step scatters from glass to glass by 0.6 to 1.2 V, depending on the layer, so only the mean of many is a prediction. A state's shares are as the DFT code divides it among the atoms, and another division would give other shares.", "zero_of_the_shifts": "The blank only adds HfO₂ to HfO₂, which should shift nothing, yet its vacuum step lies 0.26 ± 0.05 V from that of the stack with no layer, for an unknown cause. So the zero of these shifts is unsure by about that much, and those from the blank were mostly more negative than the measured ones. This layer's mean shift is negative from the blank and positive from the stack with no layer, so the calculation doesn't show which way it moves a threshold.", "threshold_shift_of_all_cells_V": {"mean": -0.01, "standard_error": 0.059, "cells": 127, "mean_from_the_stack_with_no_layer": 0.251}, "r2SCAN": {"vacuum_step_hafnia_less_silica_eV": -0.526, "slab_gap_eV": 3.904, "highest_filled_state_shares": {"O": 0.95, "Si": 0.0, "Hf": 0.04, "Zr": 0.0, "Sc": 0.01}, "lowest_empty_state_shares": {"O": 0.36, "Si": 0.04, "Hf": 0.01, "Zr": 0.58, "Sc": 0.02}, "threshold_shift_V": -1.265, "largest_force_left_eV_per_angstrom": 0.099, "dopants": {"Sc": {"effective_coordination_number": 5.04, "oxygen_bond_angstrom": 2.078, "share_of_its_oxygens_on_Si": 0.19, "share_of_its_oxygens_on_Hf": 0.69}, "Zr": {"effective_coordination_number": 4.56, "oxygen_bond_angstrom": 2.039, "share_of_its_oxygens_on_Si": 0.2, "share_of_its_oxygens_on_Hf": 0.6}}, "Si_O_Si_bridges": 47, "oxygens_on_one_Si": 3, "O_O_bonds": 0}, "structure_from_the_learned_potentials": {"cell_angstrom": [10.5, 10.5, 29.0], "elements": "O O Si O Si O Si O O O O Si O Si O O Si O O O O O O Si O O O O Si O O O Si Si Si O O Si O O Si O Si O O Si Si O O Si O Si Si O Si Si O O O O O O O O O O O Si O O Si Si Hf O O Hf O Hf Hf O O O O O O Hf O Hf O O O O O Hf Hf O Hf Hf O O Hf Hf O O Hf Hf Hf O O Hf O Hf O O O O O O Hf Hf O O O Hf O Hf O O O O O O O O O O O O Hf O O O Hf Hf O O O O O O O O Zr Zr Zr O Sc O Zr Sc O O O O Sc Sc", "tags": "1110001100010010101011111100111101111010010011000101000010111001101101012222221122122222112122221221112112112121112222121212112111211111211211211111111111111111111111", "positions_angstrom": [[7.16, 2.697, 10.362], [3.354, 5.628, 10.003], [0.09, 5.474, 12.03], [10.055, 2.446, 9.049], [4.059, 4.326, 6.098], [10.076, 6.903, 7.89], [2.448, 6.675, 10.817], [8.016, 1.265, 12.469], [9.13, 8.247, 6.012], [6.52, 6.773, 7.853], [8.006, 0.011, 5.944], [4.38, 8.817, 10.537], [5.602, 4.932, 6.033], [1.937, 6.441, 5.791], [1.414, 7.43, 9.818], [5.473, 0.71, 6.681], [6.484, 5.294, 12.183], [7.048, 4.171, 8.085], [7.106, 6.801, 12.349], [9.766, 10.467, 7.797], [8.941, 0.336, 10.215], [5.55, 7.959, 9.934], [3.638, 9.557, 9.335], [3.075, 0.59, 9.434], [4.794, 3.497, 9.454], [9.64, 6.786, 11.866], [3.003, 5.303, 5.253], [2.064, 6.485, 7.416], [8.946, 0.077, 11.797], [7.359, 3.95, 12.636], [2.009, 3.461, 9.442], [5.172, 5.226, 13.124], [3.913, 1.186, 6.525], [8.295, 7.598, 11.541], [6.366, 3.872, 9.553], [4.879, 9.819, 11.745], [1.646, 6.028, 12.026], [9.46, 9.825, 6.307], [6.382, 5.163, 10.555], [7.665, 1.368, 8.138], [1.809, 9.397, 6.048], [8.046, 7.715, 9.92], [6.841, 5.403, 7.03], [6.835, 9.361, 8.057], [8.317, 9.123, 12.106], [0.52, 3.264, 10.085], [6.793, 7.977, 8.912], [0.389, 10.054, 5.523], [3.007, 0.001, 5.815], [4.322, 0.946, 12.154], [3.948, 2.685, 5.806], [3.398, 4.253, 9.14], [1.074, 7.456, 8.251], [0.328, 6.162, 5.486], [9.141, 1.09, 8.813], [9.542, 6.713, 6.364], [2.706, 9.257, 14.345], [3.537, 4.511, 7.579], [3.992, 1.304, 10.546], [5.469, 2.149, 12.318], [10.395, 4.667, 10.588], [3.166, 1.264, 7.971], [1.465, 8.93, 7.611], [0.717, 2.454, 11.482], [3.457, 7.821, 11.465], [2.218, 7.992, 5.286], [0.011, 0.096, 12.274], [7.034, 2.484, 11.978], [8.254, 5.712, 6.25], [1.6, 0.453, 10.122], [6.946, 0.243, 7.187], [1.247, 0.942, 11.648], [9.823, 8.798, 23.31], [2.819, 2.301, 21.741], [8.068, 4.705, 23.737], [8.072, 0.891, 22.222], [9.817, 2.303, 21.738], [4.57, 0.891, 22.225], [6.393, 7.735, 19.649], [8.054, 6.488, 20.147], [2.819, 7.549, 21.725], [1.071, 9.943, 23.742], [4.874, 3.673, 19.447], [8.074, 9.947, 23.743], [9.821, 5.022, 21.922], [6.322, 8.8, 23.314], [6.32, 10.276, 21.933], [1.072, 6.136, 22.205], [7.86, 6.834, 15.653], [8.059, 1.036, 20.067], [4.568, 9.946, 23.747], [9.544, 8.982, 17.608], [9.826, 7.549, 21.722], [2.821, 3.554, 23.323], [6.32, 3.558, 23.318], [8.069, 2.261, 23.694], [2.766, 2.607, 19.58], [9.819, 3.555, 23.32], [9.822, 10.276, 21.926], [4.997, 5.057, 16.275], [4.514, 10.452, 18.428], [9.654, 7.569, 16.124], [4.572, 2.259, 23.698], [4.566, 1.194, 20.097], [2.766, 7.763, 19.647], [1.071, 0.89, 22.22], [8.083, 10.405, 18.231], [1.136, 6.373, 20.033], [1.071, 7.5, 23.681], [9.759, 2.436, 19.622], [1.071, 4.699, 23.738], [4.455, 5.242, 18.254], [1.085, 7.042, 15.912], [2.826, 6.58, 17.911], [6.321, 5.022, 21.917], [8.074, 7.507, 23.676], [6.316, 2.302, 21.738], [2.823, 5.019, 21.924], [1.1, 5.204, 18.019], [8.072, 6.14, 22.203], [3.045, 3.027, 14.713], [4.572, 4.703, 23.739], [8.094, 3.475, 19.262], [2.82, 8.798, 23.313], [1.099, 1.241, 20.118], [9.739, 7.64, 19.566], [1.066, 2.256, 23.695], [2.843, 4.022, 18.093], [2.828, 1.195, 18.235], [9.866, 1.065, 18.084], [6.323, 7.552, 21.724], [4.457, 6.364, 20.055], [0.788, 3.695, 19.393], [6.201, 9.124, 14.759], [8.044, 8.937, 19.651], [9.765, 9.024, 14.847], [4.574, 7.506, 23.676], [4.672, 8.921, 19.791], [6.446, 2.466, 19.648], [2.821, 10.274, 21.929], [8.04, 0.409, 16.191], [2.926, 9.096, 18.05], [4.571, 6.138, 22.203], [2.501, 8.312, 16.184], [6.277, 1.151, 18.046], [10.461, 4.624, 13.356], [4.594, 0.459, 13.811], [0.956, 8.877, 19.67], [4.269, 7.537, 15.362], [6.099, 6.538, 18.06], [4.294, 0.192, 16.336], [6.318, 9.093, 17.622], [6.122, 0.598, 15.603], [4.825, 3.92, 14.693], [4.522, 8.84, 13.742], [2.614, 0.918, 12.573], [10.04, 0.21, 15.681], [0.518, 4.244, 16.439], [6.165, 7.482, 16.253], [1.17, 10.449, 18.442], [1.406, 10.128, 16.358], [0.71, 1.596, 14.752], [6.088, 2.494, 15.098], [9.938, 6.438, 17.98], [0.98, 3.568, 14.72], [2.624, 0.816, 14.934]]}, "structure_after_r2SCAN": {"cell_angstrom": [10.5, 10.5, 29.0], "elements": "O O Si O Si O Si O O O O Si O Si O O Si O O O O O O Si O O O O Si O O O Si Si Si O O Si O O Si O Si O O Si Si O O Si O Si Si O Si Si O O O O O O O O O O O Si O O Si Si Hf O O Hf O Hf Hf O O O O O O Hf O Hf O O O O O Hf Hf O Hf Hf O O Hf Hf O O Hf Hf Hf O O Hf O Hf O O O O O O Hf Hf O O O Hf O Hf O O O O O O O O O O O O Hf O O O Hf Hf O O O O O O O O Zr Zr Zr O Sc O Zr Sc O O O O Sc Sc", "tags": "1110001100010010101011111100111101111010010011000101000010111001101101012222221122122222112122221221112112112121112222121212112111211111211211211111111111111111111111", "positions_angstrom": [[7.132, 2.675, 10.354], [3.357, 5.633, 9.991], [0.066, 5.502, 11.982], [10.055, 2.446, 9.049], [4.059, 4.326, 6.098], [10.076, 6.903, 7.89], [2.446, 6.668, 10.814], [7.994, 1.263, 12.455], [9.13, 8.247, 6.012], [6.52, 6.773, 7.853], [8.006, 0.011, 5.944], [4.373, 8.822, 10.523], [5.602, 4.932, 6.033], [1.937, 6.441, 5.791], [1.42, 7.432, 9.814], [5.473, 0.71, 6.681], [6.478, 5.279, 12.162], [7.048, 4.171, 8.085], [7.14, 6.76, 12.327], [9.766, 10.467, 7.797], [8.914, 0.335, 10.202], [5.548, 7.966, 9.932], [3.616, 9.553, 9.325], [3.052, 0.588, 9.43], [4.787, 3.487, 9.447], [9.676, 6.849, 11.81], [3.003, 5.303, 5.253], [2.064, 6.485, 7.416], [8.911, 0.068, 11.782], [7.333, 3.93, 12.621], [2.005, 3.465, 9.438], [5.141, 5.209, 13.061], [3.913, 1.186, 6.525], [8.29, 7.6, 11.521], [6.359, 3.861, 9.546], [4.85, 9.834, 11.715], [1.642, 6.004, 12.014], [9.46, 9.825, 6.307], [6.384, 5.156, 10.532], [7.665, 1.368, 8.138], [1.809, 9.397, 6.048], [8.049, 7.71, 9.898], [6.841, 5.403, 7.03], [6.835, 9.361, 8.057], [8.259, 9.127, 12.07], [0.512, 3.28, 10.075], [6.793, 7.977, 8.912], [0.389, 10.054, 5.523], [3.007, 0.001, 5.815], [4.275, 0.94, 12.146], [3.948, 2.685, 5.806], [3.396, 4.251, 9.141], [1.074, 7.456, 8.251], [0.328, 6.162, 5.486], [9.141, 1.09, 8.813], [9.542, 6.713, 6.364], [2.53, 9.266, 14.26], [3.537, 4.511, 7.579], [3.961, 1.311, 10.537], [5.437, 2.133, 12.314], [10.388, 4.695, 10.539], [3.166, 1.264, 7.971], [1.465, 8.93, 7.611], [0.686, 2.465, 11.471], [3.454, 7.817, 11.458], [2.218, 7.992, 5.286], [-0.021, 0.079, 12.233], [6.999, 2.469, 11.97], [8.254, 5.712, 6.25], [1.562, 0.465, 10.085], [6.946, 0.243, 7.187], [1.201, 0.943, 11.616], [9.601, 8.729, 23.195], [2.597, 2.232, 21.626], [7.846, 4.636, 23.621], [7.85, 0.822, 22.106], [9.595, 2.234, 21.623], [4.348, 0.822, 22.109], [6.195, 7.684, 19.54], [7.842, 6.418, 20.021], [2.597, 7.48, 21.61], [0.849, 9.874, 23.627], [4.724, 3.61, 19.282], [7.852, 9.878, 23.627], [9.599, 4.953, 21.807], [6.1, 8.731, 23.199], [6.098, 10.207, 21.817], [0.85, 6.068, 22.089], [7.655, 6.766, 15.564], [7.849, 0.955, 19.948], [4.346, 9.878, 23.632], [9.339, 8.91, 17.5], [9.604, 7.48, 21.607], [2.599, 3.485, 23.208], [6.098, 3.489, 23.203], [7.847, 2.192, 23.578], [2.548, 2.514, 19.471], [9.597, 3.486, 23.205], [9.6, 10.207, 21.811], [4.825, 5.086, 16.156], [4.295, 10.361, 18.341], [9.451, 7.526, 15.996], [4.35, 2.19, 23.583], [4.34, 1.134, 19.979], [2.542, 7.678, 19.537], [0.849, 0.821, 22.105], [7.876, 10.318, 18.126], [0.922, 6.286, 19.918], [0.849, 7.432, 23.565], [9.539, 2.349, 19.508], [0.849, 4.63, 23.623], [4.246, 5.189, 18.151], [0.876, 7.021, 15.717], [2.596, 6.513, 17.772], [6.099, 4.954, 21.801], [7.852, 7.438, 23.56], [6.094, 2.233, 21.622], [2.601, 4.95, 21.809], [0.894, 5.124, 17.938], [7.85, 6.071, 22.087], [2.889, 3.011, 14.631], [4.35, 4.634, 23.623], [7.884, 3.383, 19.129], [2.598, 8.729, 23.197], [0.885, 1.163, 20.002], [9.522, 7.557, 19.448], [0.844, 2.187, 23.58], [2.642, 3.959, 18.029], [2.61, 1.126, 18.113], [9.659, 0.983, 17.962], [6.101, 7.483, 21.608], [4.209, 6.279, 19.937], [0.559, 3.606, 19.28], [6.0, 9.054, 14.738], [7.85, 8.869, 19.554], [9.536, 9.008, 14.747], [4.352, 7.437, 23.56], [4.448, 8.844, 19.704], [6.245, 2.382, 19.529], [2.599, 10.205, 21.814], [7.838, 0.348, 16.095], [2.702, 9.023, 17.961], [4.349, 6.069, 22.088], [2.29, 8.257, 16.076], [6.058, 1.057, 17.924], [10.351, 4.646, 13.284], [4.489, 0.447, 13.783], [0.736, 8.796, 19.572], [4.041, 7.484, 15.24], [5.895, 6.468, 17.976], [4.076, 0.089, 16.26], [6.104, 9.003, 17.556], [5.921, 0.56, 15.569], [4.678, 3.895, 14.612], [4.341, 8.816, 13.685], [2.56, 0.917, 12.527], [9.844, 0.186, 15.599], [0.348, 4.169, 16.347], [5.944, 7.37, 16.158], [0.952, 10.366, 18.344], [1.2, 10.074, 16.264], [0.562, 1.554, 14.672], [5.9, 2.481, 15.114], [9.764, 6.385, 17.841], [0.832, 3.524, 14.63], [2.457, 0.786, 14.912]]}, "run_times": ["melt and quench of 2 cells with the learned potential PET-MAD, 64 runs (166 atoms): 2,042 to 5,586 s each on 4 vCPUs (AMD EPYC, Intel Xeon).", "r²SCAN relaxation, 128 runs (166 atoms): 121 to 901 s each on 16 vCPUs (AMD EPYC, Intel Xeon).", "HSE06 single point, 4 runs (166 atoms): 577 to 1,641 s each on 16 vCPUs (AMD EPYC, Intel Xeon)."]}